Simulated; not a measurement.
{"formula": "BiSbSeBr", "space_group": "R-3m", "property": "orbital make-up of the electronic states", "method": {"name": "r²SCAN+rVV10, with Löwdin's projections of the states", "program": "our DFT code", "known_error": "In our tests on 61 crystals, our DFT code and VASP agreed within 0.05 eV on a centre and 1 point on a share nine times in ten, but another choice of orbitals often changes a share by 10 to 60% of itself, and typically moves a centre by 0.1 eV, or by 0.3 for an early metal's d and 0.7 for a metal's p."}, "notes": ["Our DFT code projects the states on free atoms' orbitals, made orthogonal by Löwdin's method, and our own script averages over energy, so counts and shares are approximate.", "A shell's centre is the mean energy of the middle 80% of its filled states, over all its element's atoms, and its marks are the means around their 10% and 90% points. Its count includes its share of the bonds, so a formally empty shell has one too.", "Energies are from the valence-band top, and states are counted down to −17 eV. A shell may have gaps between its marks, so its centre is a mean and needn't be a level. Weight in a distant band can pull a mark far out, and the centre too.", "The shares of the highest filled and the lowest empty state are means over any states that are degenerate with them. Those within 0.3 eV can differ, since a flatter band nearby can outweigh that state.", "The rest of the states lies in shells that aren't named, such as most elements' outer s, or in no orbital, as between the atoms.", "These states are calculated without spin–orbit coupling, which would split Bi 6p, Br 4p, Sb 5p and Se 4p, and could mix or swap the make-up of the band edges.", "The remaining notes are on the crystal's structure and ground state.", "Without spin–orbit coupling, the gap in r²SCAN+rVV10 of a compound of Pb, Bi or Po can be far wider than the real one, as it is in PbTe and Bi₂Te₃.", "With spin–orbit coupling a gap in r²SCAN+rVV10 is usually too narrow, so it needn't be nearer the real one than the gap without."], "structure": {"cell": {"a": 4.136, "c": 52.639}, "sites": [["Bi", "6c", 0, 0, 0.0565], ["Sb", "6c", 0, 0, 0.1818], ["Se", "6c", 0, 0, 0.3061], ["Br", "6c", 0, 0, 0.4263]], "relaxed_in": "r²SCAN+rVV10", "starting_structure": "a calculated one, made by putting other elements into a structure from the Materials Project or the Crystallography Open Database and relaxing it with the learned potential PET-OMat"}, "values": {"filled_shells": {"Bi 6s": {"electrons_per_atom": 2.0, "centre_eV": -11.23, "lower_mark_eV": -14.5, "upper_mark_eV": -4.8}, "Bi 6p": {"electrons_per_atom": 2.3, "centre_eV": null, "lower_mark_eV": null, "upper_mark_eV": -2.6}, "Sb 5s": {"electrons_per_atom": 1.8, "centre_eV": -8.38, "lower_mark_eV": -11.1, "upper_mark_eV": -3.5}, "Sb 5p": {"electrons_per_atom": 3.1, "centre_eV": -2.18, "lower_mark_eV": null, "upper_mark_eV": -0.4}, "Se 4p": {"electrons_per_atom": 4.5, "centre_eV": -3.23, "lower_mark_eV": -5.9, "upper_mark_eV": -1.8}, "Br 4p": {"electrons_per_atom": 5.4, "centre_eV": -3.62, "lower_mark_eV": -5.2, "upper_mark_eV": -2.2}}, "shares_within_0.3_eV_of_the_valence_band_top_percent": {"Sb 5p": 75, "Sb 5s": 9, "Bi 6p": 6, "Se 4p": 4, "Br 4p": 2, "the rest": 3}, "shares_within_0.3_eV_of_the_conduction_band_bottom_percent": {"Bi 6p": 69, "Br 4p": 7, "Se 4p": 5, "Sb 5p": 2, "Sb 5s": 1, "the rest": 14}, "shares_of_the_highest_filled_state_percent": {"Sb 5p": 73, "Sb 5s": 9, "Bi 6p": 6, "Se 4p": 5, "Br 4p": 3, "the rest": 3}, "shares_of_the_lowest_empty_state_percent": {"Bi 6p": 73, "Br 4p": 6, "Sb 5s": 2, "Sb 5p": 1, "the rest": 17}}, "ground_state": {"method": "r²SCAN+rVV10", "program": "our DFT code", "energy_above_hull_meV_per_atom": 24, "magnetic_order": "none"}, "notes_on_the_results": {"notes": ["Part of Bi 6p lies far down, among the s bands, which pull its lower mark down to −12.0 eV, and can pull its centre too, which comes out at −4.94 eV, so neither is given as a value.", "Part of Sb 5p lies far down, among the s bands, which pull its lower mark down to −6.8 eV, so that isn't given as a value.", "The remaining notes are on the crystal's structure and ground state.", "Spin–orbit coupling takes the ground state's density of states at the Fermi level from 0.00 to 0.13 per eV per atom."]}, "run_times": {"this_property": ["Our DFT code, r²SCAN+rVV10 single point with density of states (8 atoms, 8×8×8 k-mesh, 16×16×16 k-mesh for the density of states): 94 s on 16 vCPUs (Intel Xeon)."]}}